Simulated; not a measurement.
{"molecule": "GeH(OH)", "what": "The cross section and rate for the ionisation of hydrido(hydroxo)germanium by electrons, with its polarisability, in the gas", "formula": "H2GeO", "ligands": {"OH": "hydroxo"}, "about": "Each species is calculated as one molecule in vacuum, in its lowest form found. Molecules are chosen to fill series, and some have never been made.", "series": ["The ions of MH(OH), in the gas", "The ions of Ge(OH)X, in the gas", "The ions of GeHX, in the gas", "The ions of GeHₙ(OH), in the gas", "The ions of GeH₂₋ₙ(OH)ₙ, in the gas", "The ions of GeH(OH)ₙ, in the gas"], "method": {"structure": "The lowest form found of the neutral, a singlet, from starts that the learned potential OrbMol-v2 proposed. It was relaxed in ωB97X-D3(BJ), in PySCF.", "cross_section": "The binary-encounter-Bethe (BEB) model of Kim and Rudd (Phys. Rev. A 50, 3954), a formula with no fitted constant, on the binding and kinetic energies of Hartree–Fock orbitals from PySCF 2.15.1. Those are in def2-TZVP. The level with the largest share (96%) of the orbital that ωB97X-D3(BJ)'s ion lacks is moved to ωB97M-V's vertical ionisation energy, as is any that lies above that, and the others keep Hartree–Fock's energies, which are often too deep. The rates depend strongly on those levels, so they're rougher than the peak. It's the total over all the ions that a collision gives, but leaves out excitation followed by autoionisation. Orbitals of like energies are listed together. Atoms beyond Ne have that basis uncontracted, and SBKJC core potentials, after Huo and Kim (Chem. Phys. Lett. 319, 576). Ionisation from those cores is left out.", "on_G₀W₀'s_levels": "The same sum, on ωB97X-D3(BJ)'s orbitals in that basis, with their binding energies from PySCF's G₀W₀ (density-fitted, by analytic continuation), and with no level moved. Each estimates a band of the photoelectron spectrum, without spin–orbit coupling, though beyond about 20 eV a real band often breaks up into satellites. Levels that DFT puts deeper than 40 eV only keep DFT's energies, and are marked so. A level's make-up is Löwdin's, in the free atoms' orbitals.", "dipole_and_polarisability": "ωB97M-V without its VV10 term, in PySCF, with all electrons in x2c-TZVPPall and diffuse functions. The polarisability is the electronic part alone, from the dipole in small static fields."}, "checks_against_measurements": ["On 13 measured peak cross sections of main-group molecules (etchants, CO2 and halides of Si, Ga, Ge and Sn), BEB on Hartree–Fock's levels is off by a mean of 1.54 Å² (20.6%), and it misses the limits that were set beforehand (20% in values, 50% in their differences, and 85% of those with the right sign). Its mean signed error is -9.8%, and its largest is 3.71 Å². Its differences between related molecules are 38% off, and 10 of the 11 that are clearly not zero have the right sign. On those 13, BEB on G₀W₀'s levels is off by 22.7%, and misses the limits too. On 7 more (alcohols, oxides of nitrogen and C2H2), which are too few to judge, the two are off by 12.5% and 20.6%, or 16.1% and 19.5% with a rough value for SiMe4.", "The rates, and the cross sections away from the peak, aren't checked.", "On 240 measured photoelectron bands up to 20 eV, of 50 small closed-shell molecules with no metal (matched in order), G₀W₀ is off by a mean of 0.24 eV (1.6%) and at most 1.0 eV, which passes the limit of 3% that was set beforehand. On 58 measured first bands of closed shells, many with heavy atoms, G₀W₀ is off by a mean of 0.15 eV (1.3%) and at most 0.5 eV, which passes the limit of 3% that was set beforehand. Radicals' aren't checked.", "On 16 measured polarisabilities (of hydrides, halides, three metallocenes and OsO4), ωB97M-V is off by a mean of 0.31 Å³ (3.6%), which passes the limit of 6% that was set beforehand, as do its trends. It had no case like this one, so this counts as unchecked."], "vertical_ionisation_energy_eV": {"ωB97M-V": 9.32, "PBE0-D3(BJ)": 9.23, "r²SCAN-D4": 9.18, "B2GP-PLYP-D3(BJ)": 9.27, "CCSD(T)": 9.41}, "Hartree–Fock_orbitals_[binding_eV,kinetic_eV,electrons]": [[9.3, 17.7, 2, "moved to the ionisation energy"], [13.6, 55.1, 2], [13.8, 35.3, 2], [16.2, 45.3, 2], [19.6, 33.0, 2], [35.7, 71.1, 2], [559.3, 794.5, 2]], "BEB_cross_section_Å²": {"10 eV": 0.147, "12 eV": 0.585, "15 eV": 1.27, "20 eV": 2.53, "30 eV": 4.26, "50 eV": 5.49, "70 eV": 5.68, "100 eV": 5.44, "200 eV": 4.24, "500 eV": 2.47, "1000 eV": 1.49}, "its_peak": {"eV": 68, "Å²": 5.68}, "BEB_rate_coefficient_for_Maxwellian_electrons_m³_per_s": {"kT = 2 eV": {"value": 2.6e-16, "with_the_methods'_highest_and_lowest_ionisation_energies": [2.5e-16, 2.9e-16]}, "kT = 3 eV": {"value": 1.8e-15, "with_the_methods'_highest_and_lowest_ionisation_energies": [1.7e-15, 1.9e-15]}, "kT = 5 eV": {"value": 9.8e-15, "with_the_methods'_highest_and_lowest_ionisation_energies": [9.6e-15, 1e-14]}, "kT = 10 eV": {"value": 4.5e-14, "with_the_methods'_highest_and_lowest_ionisation_energies": [4.4e-14, 4.6e-14]}}, "on_G₀W₀'s_levels": {"G₀W₀_levels_[binding_eV,kinetic_eV,electrons,make-up]": [[9.4, 20.8, 2, "44% Ge 4p, 22% Ge 4s"], [12.3, 54.8, 2, "90% O 2p"], [12.9, 40.0, 2, "54% O 2p, 22% H 1s"], [15.0, 44.0, 2, "49% O 2p, 20% Ge 4s"], [18.3, 30.4, 2, "45% O 2p, 35% Ge 4s"], [30.8, 71.4, 2, "73% O 2s"], [522.9, 793.9, 2, "100% O 1s", "DFT's"]], "BEB_cross_section_Å²": {"10 eV": 0.123, "12 eV": 0.525, "15 eV": 1.34, "20 eV": 2.75, "30 eV": 4.58, "50 eV": 5.91, "70 eV": 6.11, "100 eV": 5.85, "200 eV": 4.57, "500 eV": 2.65, "1000 eV": 1.6}, "its_peak": {"eV": 68, "Å²": 6.11}, "BEB_rate_coefficient_for_Maxwellian_electrons_m³_per_s": {"kT = 2 eV": 2.6e-16, "kT = 3 eV": 1.8e-15, "kT = 5 eV": 1e-14, "kT = 10 eV": 4.8e-14}, "agreement": "Its first level, at 9.37 eV, is 1% above ωB97M-V's vertical ionisation energy. Its peak is 8% above that on Hartree–Fock's levels, and its rate at kT = 3 eV is 2% above theirs."}, "in_ωB97M-V": {"dipole_moment_D": 1.55, "mean_polarisability_Å³": 5.85}, "atoms_in_ωB97X-D3(BJ)_Å": "Ge 0.000 0.000 0.000; H 1.441 -0.665 0.113; O 0.689 1.609 -0.377; H 0.003 2.270 -0.508", "run_times": ["ωB97X-D3(BJ) relaxations of a neutral species, with its vibrations, and its single points in four functionals and with spin–orbit coupling, and its ions at that structure, its Hartree–Fock orbitals and its dipole in small fields, in PySCF (4 atoms): 120 s on 4 vCPUs (AMD EPYC).", "ωB97X-D3(BJ) single points of a neutral and its cation, with the neutral's Hartree–Fock orbitals and G0W0 levels, in PySCF (4 atoms): 19 s on 4 vCPUs (Intel Xeon)."]}